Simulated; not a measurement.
{"formula": "YbTi(PO4)2", "space_group": "C2/m", "property": "a calculation that gave no result", "of": {"calculation": "a calculation of field gradients", "settings": {"element": "Ti", "spin_orbit": false}}, "method": {"name": "a calculation of field gradients, for the crystal as relaxed in r²SCAN+U (U = 1.4 eV on Ti)", "program": "dft"}, "notes": ["The remaining notes are on the crystal's structure and ground state.", "r²SCAN binds trivalent Yb too weakly, by about 0.6 eV for each Yb atom beyond its usual error, and divalent YbCl₂ by 0.4, in our tests against measurement. It also puts Yb's filled 4f levels too high, which narrows the gap of a compound of divalent Yb or closes it.", "r²SCAN+U can choose the wrong magnetic order, or give one to a crystal that really has none."], "caution": "The crystal's structure or ground state is in some doubt; see the notes after the results.", "structure": {"cell": {"a": 7.967, "b": 5.296, "c": 6.867, "beta": 91.84}, "sites": [["Yb", "2a", 0, 0, 0], ["Ti", "2c", 0, 0, 0.5], ["P", "4i", 0.3599, 0, 0.7339], ["O", "4i", 0.237, 0, 0.5587], ["O", "4i", 0.2773, 0, 0.9289], ["O", "8j", 0.0291, 0.2586, 0.2787]], "relaxed_in": "r²SCAN+U (U = 1.4 eV on Ti)", "starting_structure": "a calculated one from the Alexandria database"}, "ground_state": {"method": "r²SCAN+U", "program": "dft", "energy_above_hull_meV_per_atom": 14, "magnetic_order": "ferrimagnetic", "kind_of_order_is_decided_in_this_method": false}, "notes_on_the_results": {"notes": ["The electrons settled in another state when they were calculated again.", "The remaining notes are on the crystal's structure and ground state.", "The ground state's Fermi level lies about 0.3 eV above a gap of about 0.3 eV, with 1 electron between them for every 12 atoms, and about 0.3 eV below a gap of about 1.2 eV, with 1 hole between them for every 12 atoms.", "The crystal comes out as a metal with its U, which suits insulators: a U favours moments, and an order of charges or orbitals that would open a gap can be missed."]}, "run_times": {"this_calculation": ["r²SCAN+U single point with electric field gradients, 2 runs (12 atoms, 1,280 k-points, spin-polarised): 3.7 to 3.8 min each on 16 vCPUs (Intel Xeon)."]}}